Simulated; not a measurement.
{"formula": "MgFe2O4", "space_group": "Imma", "property": "the bulk modulus, at the volume where the RPA's energy is least", "method": {"name": "the RPA on the bulk modulus, starting from the crystal as relaxed in r²SCAN+U (U = 2.5 eV on Fe)", "program": "VASP 6.6.1; our DFT code", "by_quantity": ["bulk modulus: RPA"], "in_general": "Exact exchange plus correlation in the random-phase approximation (RPA), on r²SCAN's orbitals (usually PBEsol's with Na), at five volumes, without vibrations. The ground state's method gives the curve's shape. Against measurements listed by Goldzak et al. (2022) and Levämäki et al. (2014), it missed on average by 2% for seven simple insulators, 4% for ten nonmagnetic transition metals and 7% for five soft metals. r²SCAN missed by 3, 8 and 6%. VASP gives the exchange and correlation energies, or our DFT code for a soft metal, and the other repeats them only in a separate check. Our own scripts choose the cells, combine and extrapolate the runs, and fit the curve.", "caveats": ["The error is judged from the energies' scatter and their changes with the settings, and from the error of the volume, on which a modulus depends steeply. It leaves out the RPA's own error.", "The real crystal is a cubic spinel that is mostly inverse, with Mg and Fe mixed on the octahedral sites. This is an ordered model of the wholly inverse one, in Imma, whose a and b axes lie at 45° to the cube's."]}, "notes": ["The error is judged from the energies' scatter and their changes with the settings, and from the error of the volume, on which a modulus depends steeply. It leaves out the RPA's own error. The calculations went as far as 32 k-points, with reduced cutoffs on the finest mesh."], "values": {"bulk_modulus_by_the_RPA_in_GPa": 180}, "structure": {"cell": {"a": 5.928, "b": 5.93, "c": 8.367}, "sites": [["Mg", "4a", 0, 0, 0], ["Fe", "4c", 0.25, 0.25, 0.25], ["Fe", "4e", 0, 0.25, 0.6194], ["O", "8h", 0, 0.0133, 0.2483], ["O", "8i", 0.2406, 0.25, 0.0117]], "relaxed_in": "r²SCAN+U (U = 2.5 eV on Fe)", "starting_structure": "a guess, made by putting its elements into the structure of NiFe2O4 from the Materials Project"}, "notes_on_the_results": {"notes": ["VASP calculated the energy by the RPA, with exact exchange, on r²SCAN's orbitals, at 9.50, 10.50, 11.61 and 12.83 Å³ per atom. The cell's shape changes as it does under a slight pressure in r²SCAN+U. At each volume, r²SCAN+U relaxed the atoms.", "Bulk modulus by the RPA: 180 ± 24 GPa, at zero pressure and without vibrations. That is at 10.55 Å³ per atom, where its energy is least.", "From the same cells r²SCAN+U gives 184 GPa, at its own 10.50 Å³ per atom. The two methods' own moduli differ by no more than the error, so this doesn't settle which is the larger.", "At those volumes the RPA's energy lies 66, 0, 44 and 194 meV per atom above the lowest of them, and r²SCAN+U's figures are 65, 0, 56 and 208.", "A fifth volume, of 8.60 Å³ per atom, gave no energy. Started afresh, as the RPA's runs are, r²SCAN didn't reach the state that it was relaxed in. It changed one Fe atom's moment from −3.6 to −3.8 μB, the cell's net moment from 0.0 to −0.1 μB and the gap from 1.8 to 0.1 eV.", "It was run with spin, in the magnetic order that it was relaxed in. r²SCAN's orbitals give it up to 3.9 μB on an atom at the smallest volume, and 4.1 at the largest.", "r²SCAN+U's curve is scaled and tilted to fit the RPA's energies, which scatter about it by 4.6 meV per atom. The symmetry is kept, so nothing here tests whether the crystal is stable."], "on_the_method": {"uncertainty_of_the_calculation": {"bulk modulus": "24 GPa"}}}, "run_times": {"this_calculation": ["Our DFT code, r²SCAN+U relaxation in a fixed cell, 8 runs (14 atoms, 300 k-points, spin-polarised): from 13 s (3 steps) to 72 s (4 steps) on 16 vCPUs (AMD EPYC), summing to 3.8 min."]}}